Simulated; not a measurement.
{"series": "Exchange of NMe2 in Ta(NtBu)(NMe2)3 with a co-reactant, in the gas", "what_changes": "the co-reactant", "about": "These values are gathered from the members' own records, and the series may have further members that aren't given here. A pair of members is compared in the methods that have both. The methods disagree on it if two put it in opposite orders, each by more than any stated margin, and it's otherwise too close to tell if one is within that margin. Signs are counted likewise. A percentage is null where the mean size is within the margin. Agreement between methods doesn't show that they're right.", "quantities": [{"quantity": "the reaction's enthalpy at 298 K, in kJ/mol", "methods_and_checks": ["Single points, in Gaussian bases, on PBE0-D3(BJ) structures, with shared vibrational and spin–orbit terms. CCSD(T) is in a triple-zeta basis, with MP2's correction to quadruple zeta. A member may never have been made. The check that follows covers only the members that are marked as within it. On 30 measured exchange enthalpies (nearly all the mean, per ligand, of replacing all of a centre's halides, methyls or hydrides with HF or water), ωB97M-V is off by a mean of 5 kJ/mol (11%), and passes the marks that were set beforehand."], "members": [{"member": "H2, which leaves H on the centre and gives H–NMe2", "ωB97M-V": 79.7, "PBE0-D3(BJ)": 79.3, "r²SCAN-D4": 88.2, "ωB97M(2)": 84.0, "CCSD(T)": 87.2}, {"member": "SiH4, which leaves H on the centre and gives SiH3–NMe2", "ωB97M-V": 45.9, "PBE0-D3(BJ)": 49.7, "r²SCAN-D4": 53.3, "ωB97M(2)": 50.5, "CCSD(T)": 52.2}, {"member": "HF, which leaves F on the centre and gives H–NMe2", "ωB97M-V": -90.1, "PBE0-D3(BJ)": -85.9, "r²SCAN-D4": -95.0, "ωB97M(2)": -84.5, "CCSD(T)": -83.9}, {"member": "NH3, which leaves NH2 on the centre and gives H–NMe2", "ωB97M-V": 8.6, "PBE0-D3(BJ)": 9.7, "r²SCAN-D4": 9.9, "ωB97M(2)": 12.9, "CCSD(T)": 13.6}, {"member": "H2O, which leaves OH on the centre and gives H–NMe2", "ωB97M-V": -47.9, "PBE0-D3(BJ)": -44.0, "r²SCAN-D4": -49.1, "ωB97M(2)": -43.1, "CCSD(T)": -43.0}], "agreement": {"margin": 4.0, "all methods": {"on_each_member's_sign": {"agree": 5, "disagree": 0}, "on_each_pair's_order": {"agree": 10, "disagree": 0}}, "PBE0-D3(BJ) against ωB97M-V": {"on_each_member's_sign": {"agree": 5, "disagree": 0}, "on_each_pair's_order": {"agree": 10, "disagree": 0}, "mean_difference": 2.52, "mean_absolute_difference_as_percent_of_the_mean_size": 4.9, "mean_absolute_difference_in_changes_between_members_as_percent_of_their_mean_size": 2.8}, "r²SCAN-D4 against ωB97M-V": {"on_each_member's_sign": {"agree": 5, "disagree": 0}, "on_each_pair's_order": {"agree": 10, "disagree": 0}, "mean_difference": 2.22, "mean_absolute_difference_as_percent_of_the_mean_size": 8.6, "mean_absolute_difference_in_changes_between_members_as_percent_of_their_mean_size": 8.2}, "ωB97M(2) against ωB97M-V": {"on_each_member's_sign": {"agree": 5, "disagree": 0}, "on_each_pair's_order": {"agree": 10, "disagree": 0}, "mean_difference": 4.72, "mean_absolute_difference_as_percent_of_the_mean_size": 8.7, "mean_absolute_difference_in_changes_between_members_as_percent_of_their_mean_size": 0.7}, "CCSD(T) against ωB97M-V": {"on_each_member's_sign": {"agree": 5, "disagree": 0}, "on_each_pair's_order": {"agree": 10, "disagree": 0}, "mean_difference": 5.98, "mean_absolute_difference_as_percent_of_the_mean_size": 11.0, "mean_absolute_difference_in_changes_between_members_as_percent_of_their_mean_size": 1.5}}}, {"quantity": "the saddle point's enthalpy over the separate reactants at 298 K, in kJ/mol", "methods_and_checks": ["Single points, in Gaussian bases, on PBE0-D3(BJ) structures, with shared vibrational and spin–orbit terms. CCSD(T) is in a triple-zeta basis, with MP2's correction to quadruple zeta. A member may never have been made. The check that follows covers only the members that are marked as within it. A check on 9 measured activation energies (of β-hydride elimination from alkyls of B, Al and Ga, and of the decay of SiH4, Si2H6 and GeH4) missed its marks, as only 5 gave a saddle in PBE0. With ωB97M-V added for such saddles, 9 of the same cases give one, and ωB97M-V is off by a mean of 10 kJ/mol (6.3%), and most on Si2H6, whose saddle lies under its products. Its changes between like molecules are 83% off, and too few are clear for a verdict. Any complex of the two reactants isn't calculated here. Where a Lewis acid meets a base such as NH3 or H2O, the barrier from their complex can be higher by 100 kJ/mol or more."], "members": [{"member": "H2, which leaves H on the centre and gives H–NMe2", "ωB97M-V": 109.3, "PBE0-D3(BJ)": 95.4, "r²SCAN-D4": 97.2, "ωB97M(2)": 106.0, "CCSD(T)": 108.1}, {"member": "HF, which leaves F on the centre and gives H–NMe2", "note": "The saddle lies below the separate reactants, which first bind to each other.", "ωB97M-V": -29.7, "PBE0-D3(BJ)": -32.3, "r²SCAN-D4": -41.6, "ωB97M(2)": -30.9, "CCSD(T)": -27.8}, {"member": "NH3, which leaves NH2 on the centre and gives H–NMe2", "ωB97M-V": 30.9, "PBE0-D3(BJ)": 25.0, "r²SCAN-D4": 23.3, "ωB97M(2)": 28.5}, {"member": "H2O, which leaves OH on the centre and gives H–NMe2", "note": "The saddle lies below the separate reactants, which first bind to each other.", "ωB97M-V": -8.9, "PBE0-D3(BJ)": -11.8, "r²SCAN-D4": -18.5, "ωB97M(2)": -10.1, "CCSD(T)": -10.1}], "agreement": {"margin": 4.0, "all methods": {"on_each_member's_sign": {"agree": 4, "disagree": 0}, "on_each_pair's_order": {"agree": 6, "disagree": 0}}, "PBE0-D3(BJ) against ωB97M-V": {"on_each_member's_sign": {"agree": 4, "disagree": 0}, "on_each_pair's_order": {"agree": 6, "disagree": 0}, "mean_difference": -6.32, "mean_absolute_difference_as_percent_of_the_mean_size": 14.1, "mean_absolute_difference_in_changes_between_members_as_percent_of_their_mean_size": 8.1}, "r²SCAN-D4 against ωB97M-V": {"on_each_member's_sign": {"agree": 4, "disagree": 0}, "on_each_pair's_order": {"agree": 6, "disagree": 0}, "mean_difference": -10.3, "mean_absolute_difference_as_percent_of_the_mean_size": 23.0, "mean_absolute_difference_in_changes_between_members_as_percent_of_their_mean_size": 3.5}, "ωB97M(2) against ωB97M-V": {"on_each_member's_sign": {"agree": 4, "disagree": 0}, "on_each_pair's_order": {"agree": 6, "disagree": 0}, "mean_difference": -2.02, "mean_absolute_difference_as_percent_of_the_mean_size": 4.5, "mean_absolute_difference_in_changes_between_members_as_percent_of_their_mean_size": 1.6}, "CCSD(T) against ωB97M-V": {"on_each_member's_sign": {"agree": 3, "disagree": 0}, "on_each_pair's_order": {"agree": 3, "disagree": 0}, "mean_difference": -0.167, "mean_absolute_difference_as_percent_of_the_mean_size": 2.9, "mean_absolute_difference_in_changes_between_members_as_percent_of_their_mean_size": 2.2}}}]}